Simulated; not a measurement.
{"formula": "Na2Ba2UO2S4", "space_group": "P-1", "property": "point defect", "of": {"defect": "K on Ba's site"}, "method": {"name": "r²SCAN supercell at one k-point, searched from several starting structures in PBEsol, relaxed in VASP, given its energies by single points in our DFT code, corrected for its size, and set against HSE06's band edges", "program": "VASP 6.6.1 for the supercells' structures, with our DFT code for their energies, our DFT code for the band edges and the permittivity, and pydefect 0.10.1 for the correction", "known_error": "Twenty-four acceptors' levels were 0.26 eV from measured ones on average, and mostly too deep, and localised holes were up to 0.8 eV too deep; formation energies were 0.5 eV off for Schottky and Frenkel pairs, nearly all in halides, and a like calculation of neutral oxygen vacancies was 0.8 eV off. All those tests but the oxygen vacancies' had VASP's energies for the supercells, and not our DFT code's. The cells weren't relaxed again in our DFT code, which would usually change the energies only slightly. A capture's relaxation and emission peak are more sensitive to that."}, "notes": ["Charges from +1 to −1 were calculated, in a supercell of 55 atoms whose images lie 10.6 Å apart. There, at one mean-value k-point, away from Γ, VASP relaxed nine defect structures with PBEsol, and then, with r²SCAN, the best at each charge that the defect held. A relaxation stops, often at its first step in the second functional, once it is predicted to gain under 4 meV more in the first or 8 meV in the second, and that gain is counted. One that runs out of steps may have up to 50 meV left. The size correction (after Kumagai and Oba) uses a static permittivity of 10.6 to 15.3 by axis.", "The remaining notes are on the crystal's structure and ground state.", "The gap in r²SCAN is typically 20 to 30% too narrow, by our tests."], "caution": "Some of these results are doubtful; see the notes after them.", "structure": {"cell": {"a": 6.394, "b": 6.744, "c": 6.793, "alpha": 81.21, "beta": 67.13, "gamma": 72.77}, "sites": [["Na", "2i", 0.1291, 0.4063, 0.2104], ["Ba", "2i", 0.4187, 0.8095, 0.3247], ["U", "1a", 0, 0, 0], ["O", "2i", 0.2353, 0.0845, 0.0445], ["S", "2i", 0.1016, 0.1988, 0.6177], ["S", "2i", 0.319, 0.6576, 0.8196]], "relaxed_in": "r²SCAN", "starting_structure": "a measured one from the Crystallography Open Database"}, "values": {"host_band_gap_eV": 2.56, "stable_charges": [0, -1], "further_charges_may_be_stable": true, "transition_levels": [{"charges": "0/-1", "above_valence_band_eV": 0.72, "below_conduction_band_eV": 1.84, "kind": "hole localised at the defect"}], "formation_energy_with_fermi_level_at_valence_band_top_eV": {"0": 0.8, "-1": 1.52}, "formation_energy_with_fermi_level_in_mid_gap_eV": 0.24, "growth_for_these_energies": {"favours_the_defect": "most", "chemical_potentials_from_elements_at_0_K_eV": {"K": -2.08, "Ba": -4.79}, "in_equilibrium_with": ["solid Na₂S₂ from the Materials Project", "solid K₂UO₂S₂ (structure by analogy)"]}, "unpaired_electrons": {"0": 1, "-1": 0}, "capture_of_a_carrier": {"charge_before": 0, "captures": "electron", "zero_phonon_line_eV": 1.84, "relaxation_energy_eV": 0.67, "mean_phonon_energy_meV": 29, "huang_rhys_factor": 23.4, "classical_barrier_to_nonradiative_capture_eV": 0.5, "emission_peak_if_radiative_eV": 1.16, "emission_width_at_300_K_eV": 0.46}}, "ground_state": {"method": "r²SCAN", "program": "our DFT code", "energy_above_hull_meV_per_atom": 0, "magnetic_order": "none"}, "notes_on_the_results": {"notes": ["Those differ slightly, which adds to the error of any difference between the runs, and can by itself fail a check.", "Aligned by the mean electrostatic potential, HSE06's valence-band top lies 0.34 eV below r²SCAN's, and its conduction-band bottom 0.79 eV above r²SCAN's, whose gap is 1.42 eV with the supercell's settings. These values leave out spin–orbit coupling, which narrows the ground state's gap by 0.07 eV. Unless it is said below, a deep level stays put while those edges move, so its depth changes by that edge's shift.", "The formation energies and levels are from single points in our DFT code with r²SCAN, at the same k-point, on the structures that VASP relaxed: the perfect cell's and the defect's at charges of +1 and −1, and also as the trapped hole distorts it. The elements' energies are our DFT code's too, as the chemical potentials are. The structures, the spins, the orbitals that decide which states count and the relaxation that follows a capture are VASP's. So are r²SCAN's own gap and band edges above, and the energy by which the perfect crystal traps a carrier, which therefore compares only roughly with the energies here.", "At the level (0/−1) the hole is localised on a pair of S that were 3.90 Å apart. Its energy is taken from the orbital that it empties, in the distorted cell with that orbital filled, since r²SCAN would spread it out, and moves with the valence-band top from r²SCAN to HSE06. It isn't known whether the defect can turn positive, since no starting structure put a second hole into the first one's distortion.", "At a charge of −1, it has 2 O at 2.85 Å and 5 S at 3.24 to 3.32 Å, where Ba had 2 O at 2.79 Å and 5 S at 3.20 to 3.23 Å. At a charge of 0 the defect has the localised hole. It is shared by two S, which close from 3.90 to 3.29 Å and hold 37% and 30% of its orbital.", "At a charge of 0 the defect can capture an electron from the conduction-band bottom, which frees 1.84 eV. The atoms then move, by 4.4 amu^½ Å in mass-weighted distance, and give 0.67 eV to phonons, so the emission peaks at 1.16 eV. Of that relaxation, 0.23 eV is the correction for the cell's size, mostly for the ions' polarisation beyond it. The motion and its forces are only those within the cell. By the forces that set off that motion, the phonons' mean energy is 29 meV, and so the Huang–Rhys factor is 23. That makes the band 0.33 eV wide at half its height in the cold, and 0.46 eV at 300 K. The two states' parabolas cross 0.50 eV up, which is the classical barrier to capture without light. Any error in HSE06's gap passes into these energies. Stiff modes rule the phonons' mean energy, so the Huang–Rhys factor is a lower bound. The electron is taken from its band's edge, though by this method it first traps itself in this crystal, by 0.49 eV, which would lower the zero-phonon line by as much. In our tests in GaN, this method's emission peaks were 0.15 to 0.9 eV too low.", "Much of the conduction-band bottom lies on U, whose 5f levels r²SCAN misplaces, so the defect's levels are less sure than usual.", "By this method a hole also traps itself in the perfect crystal, by 0.33 eV, so no more than the rest of its depth binds it to the defect.", "With the Fermi level at the valence-band top, the formation energy is 3.50 eV at a charge of +1. By these runs that charge is never stable, and in a larger cell the defect may not keep it.", "O₂ is taken as no richer than at 1000 K and 1 bar, and all else is at 0 K. With the Fermi level less than 1.04 eV below the conduction-band bottom its energy is below zero, so it would form until it had pushed the Fermi level back.", "Only the nearest neighbours are listed, so longer bonds may be left out. HSE06 often makes so wide a gap too narrow, by a few tenths of an eV or, in the widest, by over 2 eV, so levels may lie further from one edge or both than is given, and one just inside the true gap may be missed. The edges' error also passes into the formation energies of charged states, and of those with a shallow or localised carrier."]}, "run_times": {"this_property": ["Our DFT code, r²SCAN single point (11 atoms, 36 k-points): 7 s on 4 vCPUs (AMD EPYC).", "Our DFT code, HSE06 single point with band energies (11 atoms, 75 k-points, bands at 4 k-points): 3.0 min on 32 vCPUs (AMD EPYC).", "Our DFT code, r²SCAN single point with band energies (11 atoms, 80 k-points, bands at 4 k-points): 20 s on 4 vCPUs (AMD EPYC).", "Our DFT code, r²SCAN DFPT Γ-point phonons, permittivity and Born charges with their ground state (11 atoms, 120 k-points, 288-point k-mesh for the field's response in a reduced basis, 8×8×8 k-mesh for the sum of the electric susceptibility): 7.3 min on 16 vCPUs (AMD EPYC).", "pydefect, finite-size charge corrections, 18 runs: 2 to 4 s each on 4 vCPUs, summing to 48 s.", "Our DFT code, r²SCAN single point, 4 runs (55 atoms, 1 k-point): from 48 s (charged cell) to 1.7 min on 4 vCPUs (Intel Xeon), summing to 5.6 min.", "Our DFT code, r²SCAN single point with band energies (11 atoms, 80 k-points, bands at 15 k-points): 42 s on 4 vCPUs (Intel Xeon).", "Its runs, timed or not, include those on the perfect crystal, and any on an element, but not those behind its hull of competing phases."]}}